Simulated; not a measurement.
{"formula": "MgCuP", "space_group": "Pnma", "property": "quasiparticle band gap", "method": {"name": "G₀W₀ from HSE06 with the DFT code's correction for the incomplete basis, without phonons or spin–orbit coupling, but for the values that name the coupling", "program": "The DFT code, with the basis correction from", "known_error": "In our tests on 40 compounds of Cu, G₀W₀ from HSE06 with the basis correction and the self-energy's diagonal alone missed 27 measured band gaps by 0.2 eV on average (by 5% in the median) and by 0.9 at worst, and was too wide in 20 and too narrow in 7. It lay from 0.15 eV above to 0.96 eV above the 13 measured optical gaps, which excitons can lower, and differed from them by 14% in the median. Spin–orbit coupling was included in 1 of those tests."}, "notes": ["For the gap with spin–orbit coupling, each band edge is moved as the coupling moves it in r²SCAN.", "Coordinates of k are in the reciprocal axes of the conventional cell."], "values": {"band_gap_eV": 0.73, "gap_type": "indirect", "valence_top_at": "Γ", "conduction_bottom_at": "near k = (0, 0.37, 0)", "least_direct_gap_eV": 1.53, "least_direct_gap_at": "Γ", "numerical_error_eV": 0.25, "quasiparticle_weight_at_valence_top": 0.77, "quasiparticle_weight_at_conduction_bottom": 0.79, "gap_between_the_same_states_in_HSE06_eV": 0.49, "gap_between_the_same_states_with_bare_exchange_eV": 5.0, "band_gap_with_spin_orbit_eV": 0.73, "least_direct_gap_with_spin_orbit_eV": 1.53}, "structure": {"cell": {"a": 6.494, "b": 3.824, "c": 7.089}, "sites": [["Mg", "4c", 0.0311, 0.25, 0.1802], ["Cu", "4c", 0.1253, 0.25, 0.5615], ["P", "4c", 0.2537, 0.25, 0.8785]], "relaxed_in": "r²SCAN", "starting_structure": "a calculated one from the Materials Project"}, "ground_state": {"method": "r²SCAN", "program": "dft", "energy_above_hull_meV_per_atom": 0, "band_gap_eV": 0.21, "magnetic_order": "none"}, "notes_on_the_results": {"notes": ["On 64 k-points, with the screening and the empty bands cut off at 100 eV, G₀W₀'s gap is an unconverged 0.45 eV between the final edge states. Extrapolating the mesh, from 32 and 64 points, changes that by +0.01 eV. The DFT code's own correction for the incomplete basis, taken from two further runs on that finer mesh, one without it and one with it and with the program's own choice of bands and screening cutoff, changes it by +0.27 eV. An edge lies between the mesh's points, where the correction is interpolated. The numerical error is about ±0.25 eV, mostly from the basis. The basis's share of that error isn't measured for this crystal, but is taken as 40% of the correction, and at least 0.25 eV.", "The compact d levels of Cu converge very slowly with the basis in GW, so where they form a band edge, the gap rests on the DFT code's correction for that basis, and may be off by a few tenths of an eV.", "Spin–orbit coupling changes r²SCAN's gap by under 0.02 eV.", "As is usual, this G₀W₀ takes only the self-energy's diagonal, and linearises the quasiparticle equation. The weights Z are from the runs without the basis correction.", "The DFT code gives the quasiparticle levels and their correction for the basis, and our own scripts extrapolate them in k-points and interpolate them onto a denser mesh of k-points."]}, "run_times": {"this_property": ["G₀W₀@HSE06 quasiparticle energies with their ground state, 2 runs (12 atoms, 468 bands, 100 eV screening cutoff): 26 s (32 k-points) and 64 s (64 k-points) on 16 vCPUs (AMD EPYC).", "r²SCAN single point with band energies, 2 runs (12 atoms, 128 k-points): 10 s (bands at 1 k-point) and 11 s (bands at 17 k-points) on 4 vCPUs (AMD EPYC).", "G₀W₀@HSE06 quasiparticle energies without the basis correction, with their ground state (12 atoms, 64 k-points, 468 bands, 100 eV screening cutoff): 2.1 min on 4 vCPUs (Intel Xeon).", "G₀W₀@HSE06 quasiparticle energies with the basis correction, with their ground state (12 atoms, 64 k-points, 319 bands, 100 eV screening cutoff): 2.1 min on 4 vCPUs (Intel Xeon).", "r²SCAN+SOC single point with band energies (12 atoms, 90 k-points, with a search for the band edges over many further k-points): 15 s on 16 vCPUs (AMD EPYC).", "Together these used 47 vCPU-minutes."]}}